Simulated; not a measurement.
{"formula": "WPd6Ag", "space_group": "P4/mmm", "property": "optical response and colour of a metal", "method": {"name": "r²SCAN", "program": "dft", "known_error": "In our tests on 21 metals, its reflectance near 633 nm missed the measured one by 4 percentage points in the median, but by 19 to 28 in copper, TiN and AuAl₂, and in an earlier test by 38 in VN."}, "notes": ["The spectrum is that of independent particles, without local fields or spin–orbit coupling. The free electrons' damping isn't calculated, but taken as 0.1 eV. The transitions between bands are smeared by 0.1 eV, and their lifetimes, which would smooth peaks and dips, are left out.", "A reflectance is a flat surface's at normal incidence, and the colour is that of its mirror reflection in daylight. They and ε are means over polarisations. The film is free-standing and has that mean ε, and the sunlight is AM1.5G. The sphere is far smaller than the wavelength, and a value for a range is a mean over photon energy.", "The lowest plasmon is taken as the first energy at which ε₁ rises through zero with an ε₂ under 2, or under 5 if that zero is sharp. The strongest peak of energy loss can lie far higher. Over 8 eV ε₁ often grazes zero, so the plasmon can be many eV wide, and another zero could have counted. Its energy hasn't been tested against measurement."], "structure": {"cell": {"a": 3.936, "c": 7.821}, "sites": [["W", "1a", 0, 0, 0], ["Pd", "1c", 0.5, 0.5, 0], ["Pd", "1d", 0.5, 0.5, 0.5], ["Pd", "4i", 0, 0.5, 0.2364], ["Ag", "1b", 0, 0, 0.5]], "relaxed_in": "r²SCAN", "starting_structure": "a calculated one from the Alexandria database"}, "values": {"unscreened_plasma_energy_of_free_electrons_eV": 3.28, "least_unscreened_plasma_energy_over_polarisations_eV": 1.6, "polarisation_of_plasmon_and_onset": "across c", "lowest_plasmon_eV": 21.93, "interband_onset_eV": null, "reflectance_percent": {"450 nm": 65, "550 nm": 68, "633 nm": 67, "650 nm": 68}, "permittivity_at_633_nm": {"ε1": -5.9, "ε2": 42}, "interband_ε2": {"0.5 eV": 35, "0.75 eV": 47, "1 eV": 48, "1.25 eV": 52, "1.5 eV": 48, "2 eV": 41, "3 eV": 20, "5 eV": 6.6}, "plasmonic_quality_−ε1/ε2_at_633_nm": 0.14, "colour_CIELAB": {"L*": 86, "a*": 0, "b*": 2, "C*": 2}, "sunlight_absorbed_by_an_opaque_piece_percent": 35, "daylight_through_a_10_nm_film_percent": 11, "width_of_hyperbolic_range_eV": 0.0, "absorption_of_a_small_sphere_in_water_um2_per_um3": {"400 to 700 nm": 9.2, "700 to 1350 nm": 2.4}, "mean_interband_ε2_from_800_to_2500_nm": 48}, "ground_state": {"method": "r²SCAN", "program": "dft", "energy_above_hull_meV_per_atom": 9, "magnetic_order": "none"}, "notes_on_the_results": {"notes": ["The free electrons' plasma energy is 3.28 eV (3.9 across c and 1.6 along c). The plasmon is given for light polarised across c, where the crystal conducts best. That polarisation's ε₁ first rises through zero at 0.44 eV, but with an ε₂ of 41 that is too damped to count as a plasmon. The lowest zero that is sharp, or has little loss, is the plasmon at 21.93 eV.", "Up to 8 eV, the mean ε₂ of the transitions between bands has a local peak of 54 at 1.6 eV. For light polarised across c, the ε₂ of the transitions between bands is already over 1 at 0.3 eV, the lowest energy that is looked at, so no onset is given. A clear window, in which it stays under 1 just above the plasmon, is looked for only where the plasmon lies under 5 eV.", "The absorption of a small sphere of it in water has no strong, clear peak between 0.5 and 5 eV, but rises to 79 μm² per μm³ by 5 eV. The sphere's plasmon needs ε₁ near −3.5 and a small ε₂.", "From 1.66 eV to 1.90 eV, ε₁ is negative for one polarisation and positive for another, and that is the widest of several such stretches. But to count as hyperbolic it has to be larger in size than ε₂ in both, and no such range is 0.05 eV wide. Within that stretch it comes nearest at 1.79 eV, where ε is −6.3 + 45i across c and 9.1 + 59i along c."]}, "run_times": {"this_property": ["r²SCAN single point with independent-particle optics (8 atoms, 486 k-points, 145 bands, k·p interpolation between the k-points): 1.8 min on 4 vCPUs (AMD EPYC)."]}}